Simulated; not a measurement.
{"formula": "NaBrO3", "space_group": "P2_13", "property": "Seebeck coefficient against doping and temperature", "of": {"carriers": "holes"}, "method": {"name": "Boltzmann equation at a constant relaxation time, on r²SCAN's bands with spin–orbit coupling", "program": "The DFT code and BoltzTraP2 26.3.1", "known_error": "In our only tests with gaps over 1 eV in r²SCAN, on three oxides and TiCoSb, whose gaps reach 2.2 eV, it fell short of all 14 measured coefficients, typically by a third."}, "notes": ["BoltzTraP2 interpolated the bands from 58 k-points that symmetry leaves distinct, and misses further points near the edges by about 3 meV.", "Each mass is that of one parabolic band with as many holes and the same conductivity or Seebeck coefficient.", "While one sign of carrier conducts, the coefficient depends on how the relaxation time changes with energy, and not on its length. The second set of values has scattering in proportion to the density of states, which in doped crystals missed measurements by more, nearly always falling short, and sometimes had the wrong sign.", "Doping only moves the Fermi level in the static crystal's bands, which is crude at 10²¹ per cm³. Phonon drag and polarons are left out, and whether the crystal can be so doped or so heated isn't calculated.", "The remaining notes are on the crystal's structure and ground state.", "The gap in r²SCAN is typically 20 to 30% too narrow, by our tests."], "caution": "Some of these results are doubtful; see the notes after them.", "values": {"net_doping_per_cm3": [1e+18, 1e+19, 1e+20, 1e+21], "seebeck_coefficient_microvolt_per_K": {"300 K": [817, 619, 420, 218], "600 K": [832, 634, 435, 232], "900 K": [839, 641, 442, 240]}, "seebeck_coefficient_with_scattering_by_density_of_states_microvolt_per_K": {"300 K": [837, 639, 440, 242], "600 K": [901, 702, 504, 306], "900 K": [918, 720, 521, 321]}, "conductivity_over_relaxation_time_1e18_per_ohm_m_s": {"300 K": [0.0033, 0.033, 0.33, 3.2], "600 K": [0.0023, 0.023, 0.23, 2.2], "900 K": [0.0018, 0.018, 0.17, 1.7]}, "fermi_level_below_the_valence_band_top_eV": {"300 K": [-0.21, -0.15, -0.09, -0.02], "600 K": [-0.44, -0.32, -0.2, -0.08], "900 K": [-0.68, -0.51, -0.33, -0.14]}, "conductivity_mass_in_electron_masses": {"300 K": [8.5, 8.5, 8.5, 8.8], "600 K": [12, 12, 12, 13], "900 K": [16, 16, 16, 17]}, "seebeck_mass_in_electron_masses": {"300 K": [12, 12, 12, 11], "600 K": [6.9, 6.9, 6.8, 6.3], "900 K": [4.9, 4.9, 4.8, 4.5]}, "highest_power_factor_over_relaxation_time_1e10_W_per_m_K2_s": {"300 K": 15, "600 K": 12, "900 K": 9.6}, "doping_at_that_power_factor_per_cm3": {"300 K": 1e+21, "600 K": 1e+21, "900 K": 1e+21}, "seebeck_coefficient_at_that_power_factor_microvolt_per_K": {"300 K": 218, "600 K": 232, "900 K": 240}, "gap_of_these_bands_eV": 5.13}, "structure": {"cell": {"a": 6.671}, "sites": [["Na", "4a", 0.0774, 0.0774, 0.0774], ["Br", "4a", 0.4039, 0.4039, 0.4039], ["O", "12b", 0.0058, 0.2147, 0.4017]], "relaxed_in": "r²SCAN", "starting_structure": "a measured one from the Crystallography Open Database"}, "ground_state": {"method": "r²SCAN", "program": "dft", "energy_above_hull_meV_per_atom": 127, "magnetic_order": "none"}, "notes_on_the_results": {"notes": ["The holes are so heavy that they may hop rather than move in bands, which the calculation assumes.", "The bands have a gap of 5.13 eV, against a gap of 5.19 eV without spin–orbit coupling.", "Within 0.3 eV of their top, the valence bands have maxima at X (one valley), at X (3 valleys, 0.01 eV lower) and at Γ (one valley, 0.19 eV lower). Valleys with a barrier of under 15 meV between them count as one.", "The highest power factor is sought among the dopings of 10¹⁷ to 10²¹ per cm³ that give the coefficient the carriers' own sign, and leave the Fermi level within 0.5 eV of the gap. At 300, 600 and 900 K it is still rising at one of those limits."]}, "run_times": {"this_property": ["r²SCAN+SOC single point with band energies, 2 runs (20 atoms, 32 k-points): 24 s (bands at 15 k-points) and 58 s (bands at 67 k-points) on 16 vCPUs (Intel Xeon).", "BoltzTraP2, band interpolation and Boltzmann transport (20 atoms, 46 bands, 58 irreducible k-points): 11 s on 4 vCPUs (AMD EPYC).", "BoltzTraP2, band interpolation and search for valleys (20 atoms, 46 bands, 58 irreducible k-points): 3 s on 4 vCPUs (AMD EPYC).", "Together these used 23 vCPU-minutes."]}}